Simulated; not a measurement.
{"formula": "TmAu3", "space_group": "Pmmn", "property": "relaxed structure and ground state", "method": {"name": "r²SCAN+D4", "program": "our DFT code", "in_general": "The crystal is relaxed with density functional theory in our DFT code, a plane-wave PAW code, using r²SCAN+D4, with spin. That is r²SCAN, a meta-GGA functional, with the D4 correction for dispersion forces. DFT starts from a learned potential's guess (PET-MAD or PET-OMat) where that lies near the starting structure, and from the starting structure too where the guess goes far. A few collinear magnetic orders are tried wherever a moment survives, and the relaxation keeps the starting symmetry unless such an order lowers it. All this is at 0 K, for perfectly ordered crystals, without zero-point energy, spin–orbit coupling or a Hubbard U. D4 adds an attraction between pairs of atoms, whose strength goes by their elements, their numbers of neighbours and their estimated charges, and a term for triples. For many elements the pairs' strength can change abruptly with the number of neighbours, which put steps of up to 40 meV per atom in the energies of their measured crystals as we scaled the cells. Such steps turned up with Be, Na, Mg, K, Ca, Cr, Mn, Fe, Co, Ni, Rb, Sr, Tc, Ru, Pd, In, Sn, Cs, Ba, Eu, Re, Os, Tl and Pb, though seldom with some of them. Smaller ones, of up to about 7 meV per atom, also turned up with some of the other elements, most often Mo and W.", "caveats": ["Holding 4f in the core leaves false steps in formation energy. Beyond La's own error against measurement, our sesquioxides in plain r²SCAN are bound too weakly by 0.4 eV for each Pr, 0.25 for Nd and 0.1 for Sm, and too strongly by up to 0.1 for Tb to Er and 0.2 for Tm.", "The steps are smaller in alloys. The energy above competing phases mostly cancels these steps. A frozen 4f shell overstates the lanthanides' contraction. In our r²SCAN tests against measured cells, insulators' volumes were typically 2% too large with Pr or Nd and 1 to 2% too small with Dy to Tm, against 0.5% too large with Y, La or Lu.", "Our PAW files hold the 4f electrons of Tm in the core, as those of a trivalent ion, so its 4f moments and levels are left out unless a method treats that shell by name."]}, "notes": ["Tm is calculated as trivalent, with its 4f electrons held in the core, so their moment and levels are left out. Its PAW file is pslibrary's, regenerated by Quantum ESPRESSO 7.5's atomic code with an added f projector that was set by agreement with VASP.", "Holding 4f in the core leaves false steps in formation energy. Beyond La's own error against measurement, our sesquioxides in plain r²SCAN are bound too weakly by 0.4 eV for each Pr, 0.25 for Nd and 0.1 for Sm, and too strongly by up to 0.1 for Tb to Er and 0.2 for Tm. Gd's and Lu's, with 4f in the valence, are 0.15 and 0.2 too weak on that scale. The steps are smaller in alloys. The energy above competing phases mostly cancels these steps. A frozen 4f shell overstates the lanthanides' contraction. In our r²SCAN tests against measured cells, insulators' volumes were typically 2% too large with Pr or Nd and 1 to 2% too small with Dy to Tm, against 0.5% too large with Y, La or Lu."], "structure": {"origin_choice": 2, "cell": {"a": 4.949, "b": 6.037, "c": 5.072}, "sites": [["Tm", "2a", 0.25, 0.25, 0.1559], ["Au", "2b", 0.25, 0.75, 0.1633], ["Au", "4e", 0.25, 0.5051, 0.6614]], "relaxed_in": "r²SCAN+D4", "starting_structure": "a calculated one from the Materials Project", "before_relaxation": {"space_group": "Pmmn", "origin_choice": 2, "cell": {"a": 4.958, "b": 6.078, "c": 5.097}, "sites": [["Tm", "2a", 0.25, 0.25, 0.1543], ["Au", "2b", 0.25, 0.75, 0.1644], ["Au", "4e", 0.25, 0.5051, 0.6612]]}}, "values": {"volume_Å3_per_atom": 18.94, "density_g_per_cm3": 16.65, "formation_energy_eV_per_atom": -0.787, "band_gap_eV": 0.0, "magnetic_order_without_4f_moments": "none"}, "notes_on_the_results": {"notes": ["Relaxed TmAu₃: space group Pmmn, 8 atoms in the primitive cell, 18.94 Å³ per atom, 16.65 g/cm³", "Neighbours: Tm has 12 Au at 2.94 to 3.03 Å [anticuboctahedron]. Au1 has 8 Au (2 at 2.93, 2 at 2.94 and 4 at 3.05 Å) and 4 Tm (2 at 2.96 and 2 at 3.02 Å) [anticuboctahedron]. Au2 has 8 Au at 2.93 to 3.08 Å and 4 Tm (1 at 2.94, 1 at 2.99 and 2 at 3.03 Å) [anticuboctahedron].", "Formation energy: −0.787 eV per atom, from hcp Tm (space group P6_3/mmc, with weak ferromagnetic 5d moments in r²SCAN+D4) and fcc Au (space group Fm-3m).", "Magnetism: no moments. No lower state came from starting with parallel spins. Tm's 4f moment is left out, since its 4f electrons are held in the core.", "Band gap (r²SCAN+D4): none, so it is a metal. The density of states at the Fermi level, averaged over about 0.1 eV, is 0.31 per eV per atom."]}, "run_times": {"this_calculation": ["The learned potential PET-OMat, first guess at the structure, which DFT may not use (8 atoms): 9 s on 4 vCPUs (AMD EPYC).", "Our DFT code, r²SCAN+D4 single point, 5 runs (8 atoms): from 6 s (200 k-points, light settings) to 14 s (588 k-points) on 4 vCPUs (AMD EPYC), summing to 45 s.", "Our DFT code, r²SCAN+D4 relaxation, 2 runs (8 atoms): 16 s (588 k-points, 4 steps) and 19 s (240 k-points, 5 steps) on 16 vCPUs.", "Our DFT code, r²SCAN+D4 single point with band energies (8 atoms, 300 k-points, bands at 270 k-points): 9 s on 16 vCPUs (AMD EPYC).", "Together these used 15 vCPU-minutes."]}}